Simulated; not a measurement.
{"formula": "GaTeSe2", "space_group": "Pm", "property": "Bader charges", "method": {"name": "r²SCAN+rVV10, with Bader's analysis of the density", "program": "our DFT code", "known_error": "In our tests on over 100 crystals, our DFT code's and VASP's mean charges of an element differed by 0.01 e in the median, and by about 0.3 e at most, in perchlorates, where our DFT code's match a calculation with all the electrons."}, "notes": ["Sites are numbered by element in the order of the structure's list, and are given only where an element's atoms differ by 0.05 e or more.", "A Bader charge is not an oxidation state: in a salt it's usually smaller, and in an alloy it also counts how the atoms share the space.", "Our own script averages the atoms' charges, and gives any maximum of the density on a bond between two like atoms of a non-metal or metalloid to those atoms.", "The values leave out spin–orbit coupling.", "The remaining notes are on the crystal's structure and ground state.", "Without spin–orbit coupling, a narrow gap in r²SCAN+rVV10 of a compound of Sb, Te, Hg or Tl can be too wide as well as too narrow."], "values": {"mean_charges_e": {"Ga": 0.97, "Te": 0.26, "Se": -0.61}, "charges_of_unlike_sites_e": {"Ga1": 0.89, "Ga2": 1.05, "Te1": 0.57, "Te2": -0.05, "Se1": -0.56, "Se2": -0.68, "Se3": -0.57, "Se4": -0.65}, "mean_basin_volumes_Å3": {"Ga": 15.7, "Te": 31.8, "Se": 34.1}}, "structure": {"cell": {"a": 6.653, "b": 3.958, "c": 9.073, "beta": 103.33}, "sites": [["Ga", "1a", 0, 0, 0], ["Ga", "1a", 0.5023, 0, 0.7205], ["Te", "1b", 0.0999, 0.5, 0.3556], ["Te", "1b", 0.2773, 0.5, 0.0795], ["Se", "1a", 0.4026, 0, 0.4429], ["Se", "1a", 0.8583, 0, 0.7404], ["Se", "1a", 0.8192, 0, 0.2008], ["Se", "1b", 0.3194, 0.5, 0.7813]], "relaxed_in": "r²SCAN+rVV10", "starting_structure": "a calculated one from the Alexandria database"}, "ground_state": {"method": "r²SCAN+rVV10", "program": "our DFT code", "energy_above_hull_meV_per_atom": 97, "magnetic_order": "none"}, "run_times": {"this_property": ["Our DFT code, r²SCAN+rVV10 single point with Bader charges (8 atoms, 160 k-points): 39 s on 4 vCPUs (AMD EPYC)."]}}